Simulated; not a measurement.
{"formula": "SrCa5S6", "space_group": "C2/m", "property": "band gap", "method": {"name": "HSE06, without phonons or spin–orbit coupling, but for the values that name the coupling", "program": "dft", "known_error": "In our tests on 150 semiconductors to which it gave 1 to 4 eV, HSE06 missed the measured gap by 0.3 eV on average, and was up to about 1 eV too narrow in ionic ones."}, "notes": ["HSE06's band edges were sought on its k-mesh, at points where the ground state's bands lie at or near their edges, and where its own levels pointed to a narrower gap. So a place that symmetry doesn't fix is usually taken from those bands, and is only rough.", "Coordinates of k are in the reciprocal axes of the conventional cell."], "structure": {"cell": {"a": 7.053, "b": 12.215, "c": 7.05, "beta": 109.49}, "sites": [["Sr", "2a", 0, 0, 0], ["Ca", "2d", 0, 0.5, 0.5], ["Ca", "4g", 0, 0.3331, 0], ["Ca", "4h", 0, 0.1664, 0.5], ["S", "4i", 0.2561, 0, 0.7447], ["S", "8j", 0.2446, 0.3294, 0.746]], "relaxed_in": "r²SCAN", "starting_structure": "a calculated one from the Alexandria database"}, "values": {"band_gap_eV": 3.42, "gap_type": "indirect", "valence_top_at": "Γ", "conduction_bottom_at": "zone-boundary point k = (0, 1, 0)", "least_direct_gap_eV": 4.03, "least_direct_gap_at": "near k = (0, 0.85, 0)", "band_gap_with_spin_orbit_eV": 3.39}, "ground_state": {"method": "r²SCAN", "program": "dft", "energy_above_hull_meV_per_atom": 10, "band_gap_eV": 2.82, "magnetic_order": "none"}, "notes_on_the_results": {"notes": ["The gap with spin–orbit coupling is HSE06's, less the 0.03 eV that the coupling takes from the gap in r²SCAN on this structure."]}, "run_times": {"this_property": ["HSE06 single point with band energies (12 atoms, 36 k-points, bands at 1 k-point): 20 s on 16 vCPUs (AMD EPYC).", "r²SCAN+SOC single point with band energies (12 atoms, 36 k-points, with a search for the band edges over many further k-points): 14 s on 16 vCPUs (AMD EPYC).", "Together these used 9.1 vCPU-minutes.", "Of these, the runs added for a study of the band edges with spin–orbit coupling (methods run: r²SCAN+SOC) used 3.7 vCPU-minutes.", "A calculation may also rest on runs that weren't added for it."]}}